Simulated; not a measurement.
{"material": "amorphous La₁O₁.₀₉N₀.₂₇ on monolayer WS₂", "family": "amorphous insulators on monolayer channels", "design": {"channel": "WS2", "host": "La", "guest": null, "share": 0.1, "nitrogen": 0.2}, "what": "one periodic stack of partly crystallised La₁O₁.₀₉N₀.₂₇ and monolayer WS₂, with two interfaces", "formula": "La42W12H8N12O49S24", "method": "A stack is periodic, with one perfect trigonal prismatic sheet of 12 formula units between the two faces of a film of the insulator. The film was melted and quenched alone by the learned potential PET-MAD, with every mass set to 25 u, and four hydrogens on each face, which extra anions balance (two H₂O in an oxide). Restraints kept it within 21 Å, the anions apart, and each hydrogen on an anion near its face. That potential, with D3's dispersion, laid the sheet on the film and set the stack's height. Then r²SCAN+rVV10 relaxed its atoms for up to about eight steps at Γ, and r²SCAN at one other k-point lined up the sheet and the film's middle by the potentials at their atoms. The insulator's edges are medians over 6 cells of the glass alone, which PET-MAD quenched and r²SCAN relaxed. They are from PBE0 with 1/ε∞ of exact exchange, in one snapshot of PET-MAD's zero-point and 300 K vibrations. The sheet is cut from the 2H crystal, as r²SCAN+rVV10 relaxes that. Its edges are the free sheet's in HSE06, each moved as spin–orbit coupling moves r²SCAN's. The code is our DFT code, but for the crystal, the spin–orbit shifts and the glass's ε∞, which are VASP's.", "check_against_measurements": {"summary": "This method failed its check, against 20 barriers for holes by photoemission on MoS₂ and WS₂ of one or more layers. A change of insulator was 1.31 eV off (root mean square), where 0.5 was allowed and predicting no change gives 1.28. The values were 1.0 eV off, and the worst, one each of TiO₂ and ZnO, 2.5 eV. Three changes of channel on silica were 0.95 eV off, against 0.57. Six conduction edges by internal photoemission were from 0.4 eV too low to 1.4 eV too high. These figures are from before hydrogen was tethered to the anions in the melt. The channel's gap, which the barrier for electrons subtracts, is unchecked, as are the density, the permittivity and the bonds.", "properties": {}}, "caveats": ["The barriers rest on the dipoles of the film's faces, which the potential and the assumed amount of hydrogen set, and the standard errors leave that out. The potential feels no long-range field, and nothing keeps a film unpolarised. So a stack's barriers are for the film's middle, between faces whose own can differ by 2 eV. An insulator that is grown on a sheet may meet it quite differently, and its screening of the sheet's gap isn't included.", "A stack has a gap if r²SCAN gives it over 0.3 eV at its one k-point. The others are averaged in, and the mean is unsound if they are the majority.", "By our own rule, a cell is partly crystallised if its cations' strongest Bragg peak is over half a perfect crystal's. Glassy ones have 0.15 to 0.4 of it, and some lie between.", "The hybrid's gaps of these glasses can miss those of real films by about 2 eV either way. Silica's is 9.9 eV against a measured 8.9 (Afanas'ev and Stesmans, 2000).", "The quick quench leaves defects in some films, such as molecules of water, or silicon with under four anions."], "this_stack": {"electron_barrier_ev": null, "hole_barrier_ev": null, "r2scan_gap_at_one_k_point_ev": 0.083}, "mean_of_all_stacks": {"electron_barrier_ev": null, "hole_barrier_ev": null, "percent_with_a_gap": 0.0}, "partly_crystallised": true, "strongest_bragg_peak_of_the_cations": 0.615, "closest_pair_across_without_hydrogen": {"atoms": "S–N", "angstrom": 2.82}, "hydrogens_on_no_anion": 0, "quench_ps": 15.6, "structure_from_learned_potential": {"lattice_angstrom": [[10.97, 0.0, 0.0], [-5.485, 9.5, 0.0], [0.0, 0.0, 24.91]], "sites_fractional": [["W", 0.1531, 0.6635, 0.0699], ["S", 0.8183, 0.3299, 0.006], ["S", 0.8208, 0.3288, 0.1318], ["W", 0.3202, 0.9977, 0.0698], ["S", 0.9864, 0.6644, 0.0093], ["S", 0.9869, 0.6622, 0.134], ["W", 0.1536, 0.1625, 0.0691], ["S", 0.8198, 0.8287, 0.0074], ["S", 0.8203, 0.8313, 0.1328], ["W", 0.3191, 0.4945, 0.0687], ["S", 0.985, 0.1596, 0.0061], ["S", 0.9872, 0.1645, 0.1316], ["W", 0.4868, 0.8306, 0.0701], ["S", 0.1535, 0.4986, 0.0059], ["S", 0.1492, 0.4909, 0.1292], ["W", 0.4863, 0.329, 0.0691], ["S", 0.1526, 0.9948, 0.0067], ["S", 0.1546, 0.9983, 0.1331], ["W", 0.6535, 0.6632, 0.0701], ["S", 0.3202, 0.3286, 0.0061], ["S", 0.3192, 0.3296, 0.1324], ["W", 0.8186, 0.9958, 0.0697], ["S", 0.4878, 0.6627, 0.0078], ["S", 0.4829, 0.6614, 0.132], ["W", 0.653, 0.1624, 0.0695], ["S", 0.3196, 0.8305, 0.0073], ["S", 0.3201, 0.8313, 0.1323], ["W", 0.8202, 0.4958, 0.0699], ["S", 0.4868, 0.1625, 0.0064], ["S", 0.4877, 0.1647, 0.1329], ["W", 0.987, 0.8306, 0.0708], ["S", 0.6542, 0.4973, 0.0067], ["S", 0.6529, 0.495, 0.1311], ["W", 0.9846, 0.3277, 0.0674], ["S", 0.6522, 0.9956, 0.0066], ["S", 0.6532, 0.9968, 0.1332], ["O", 0.4231, 0.7486, 0.8968], ["O", 0.5351, 0.2627, 0.596], ["O", 0.0118, 0.6364, 0.8882], ["N", 0.3885, 0.0433, 0.284], ["La", 0.2272, 0.1217, 0.2625], ["O", 0.1517, 0.1318, 0.3489], ["N", 0.7208, 0.1806, 0.6633], ["O", 0.1903, 0.7659, 0.3526], ["O", 0.6461, 0.6496, 0.2361], ["La", 0.1882, 0.5693, 0.8579], ["La", 0.6561, 0.1083, 0.2815], ["O", 0.776, 0.4228, 0.5218], ["La", 0.1027, 0.103, 0.5004], ["La", 0.3737, 0.5128, 0.7313], ["La", 0.0045, 0.3805, 0.249], ["O", 0.2488, 0.79, 0.8169], ["La", 0.217, 0.5991, 0.6199], ["O", 0.9693, 0.4083, 0.4114], ["La", 0.3253, 0.2777, 0.8622], ["La", 0.3798, 0.5156, 0.4996], ["O", 0.6804, 0.9435, 0.8332], ["O", 0.0912, 0.0996, 0.5937], ["La", 0.9684, 0.378, 0.5056], ["La", 0.2472, 0.8364, 0.5054], ["La", 0.5272, 0.2673, 0.5019], ["La", 0.6321, 0.4272, 0.2553], ["La", 0.6029, 0.6849, 0.8481], ["O", 0.4141, 0.5707, 0.3714], ["La", 0.5096, 0.2454, 0.7308], ["La", 0.8315, 0.8925, 0.2695], ["O", 0.5118, 0.2385, 0.4058], ["O", 0.5201, 0.4499, 0.6848], ["N", 0.7947, 0.3639, 0.2832], ["O", 0.3271, 0.2814, 0.5269], ["O", 0.2323, 0.9978, 0.4405], ["O", 0.3916, 0.5405, 0.5902], ["O", 0.6473, 0.5098, 0.3378], ["La", 0.2787, 0.8427, 0.7251], ["La", 0.1092, 0.1118, 0.7358], ["La", 0.9026, 0.1553, 0.8497], ["La", 0.9514, 0.3698, 0.7264], ["N", 0.8997, 0.1363, 0.506], ["O", 0.4969, 0.0271, 0.7666], ["O", 0.6123, 0.7046, 0.7566], ["O", 0.0682, 0.0774, 0.8303], ["La", 0.4723, 0.9799, 0.8576], ["O", 0.9744, 0.3938, 0.8199], ["O", 0.3142, 0.0592, 0.8684], ["O", 0.9799, 0.4002, 0.6028], ["La", 0.6695, 0.9582, 0.7357], ["N", 0.0377, 0.883, 0.2774], ["O", 0.1374, 0.3323, 0.8969], ["La", 0.2097, 0.5848, 0.3968], ["La", 0.8789, 0.1236, 0.6114], ["O", 0.332, 0.2764, 0.7718], ["O", 0.821, 0.9187, 0.6683], ["N", 0.6911, 0.1277, 0.371], ["N", 0.7781, 0.4489, 0.7446], ["O", 0.135, 0.4044, 0.3221], ["N", 0.2259, 0.6054, 0.2393], ["La", 0.3636, 0.3254, 0.3825], ["La", 0.6519, 0.9624, 0.4854], ["La", 0.0803, 0.8672, 0.8391], ["La", 0.2045, 0.8094, 0.2614], ["La", 0.7582, 0.3864, 0.3807], ["O", 0.6505, 0.7442, 0.4962], ["N", 0.4663, 0.7988, 0.6723], ["O", 0.5665, 0.4464, 0.8616], ["La", 0.0652, 0.8842, 0.6241], ["O", 0.1708, 0.319, 0.6868], ["La", 0.7995, 0.6723, 0.7273], ["O", 0.8946, 0.1339, 0.2745], ["O", 0.165, 0.5874, 0.7119], ["N", 0.5622, 0.8329, 0.2871], ["O", 0.3582, 0.5291, 0.8219], ["La", 0.0449, 0.8733, 0.3766], ["O", 0.1938, 0.5879, 0.5024], ["O", 0.828, 0.7004, 0.8238], ["O", 0.4854, 0.0328, 0.5174], ["La", 0.9673, 0.1953, 0.3724], ["La", 0.3961, 0.563, 0.2788], ["N", 0.3099, 0.0819, 0.6794], ["La", 0.8126, 0.6598, 0.5166], ["O", 0.8407, 0.9022, 0.3624], ["O", 0.8651, 0.6723, 0.4247], ["La", 0.7833, 0.4624, 0.841], ["O", 0.5447, 0.4755, 0.4571], ["O", 0.8309, 0.6593, 0.6188], ["La", 0.4223, 0.0032, 0.3843], ["O", 0.0319, 0.8562, 0.5282], ["O", 0.3947, 0.3518, 0.2797], ["N", 0.2351, 0.8187, 0.6007], ["O", 0.6549, 0.9464, 0.5772], ["O", 0.1924, 0.3354, 0.4399], ["O", 0.4099, 0.8149, 0.4357], ["O", 0.9071, 0.1474, 0.7582], ["O", 0.0529, 0.8526, 0.7402], ["La", 0.7619, 0.4028, 0.6242], ["La", 0.612, 0.7439, 0.622], ["La", 0.6594, 0.6793, 0.3987], ["La", 0.4937, 0.0185, 0.6166], ["O", 0.6992, 0.2107, 0.8805], ["La", 0.331, 0.2851, 0.6224], ["H", 0.4907, 0.8296, 0.2597], ["H", 0.2642, 0.6413, 0.2017], ["H", 0.6377, 0.6638, 0.1983], ["H", 0.5252, 0.842, 0.3238], ["H", 0.6969, 0.225, 0.9186], ["H", 0.1233, 0.3199, 0.935], ["H", 0.4378, 0.7557, 0.9349], ["H", 0.9953, 0.642, 0.926]]}, "structure_after_r2scan": {"lattice_angstrom": [[10.97, 0.0, 0.0], [-5.485, 9.5, 0.0], [0.0, 0.0, 24.91]], "sites_fractional": [["W", 0.1555, 0.666, 0.0693], ["S", 0.8187, 0.3362, 0.0057], ["S", 0.8207, 0.3343, 0.1313], ["W", 0.3228, 0.0101, 0.0692], ["S", 0.9887, 0.675, 0.0101], ["S", 0.9895, 0.6723, 0.1323], ["W", 0.1577, 0.1711, 0.0688], ["S", 0.8214, 0.8375, 0.0053], ["S", 0.8219, 0.8401, 0.1345], ["W", 0.3083, 0.4908, 0.0682], ["S", 0.9835, 0.1655, 0.0062], ["S", 0.9868, 0.171, 0.1316], ["W", 0.4876, 0.8394, 0.0694], ["S", 0.1523, 0.5047, 0.0034], ["S", 0.1491, 0.4988, 0.1313], ["W", 0.4831, 0.3303, 0.0686], ["S", 0.1552, 0.0051, 0.0057], ["S", 0.1578, 0.0082, 0.1336], ["W", 0.6609, 0.6762, 0.07], ["S", 0.321, 0.3326, 0.0043], ["S", 0.3202, 0.3336, 0.1331], ["W", 0.8178, 0.9989, 0.0695], ["S", 0.4866, 0.6653, 0.0091], ["S", 0.4812, 0.6648, 0.13], ["W", 0.6505, 0.1684, 0.0689], ["S", 0.3193, 0.8393, 0.0069], ["S", 0.3194, 0.8394, 0.1315], ["W", 0.8208, 0.5017, 0.0694], ["S", 0.4868, 0.1691, 0.0043], ["S", 0.488, 0.1707, 0.1341], ["W", 0.9877, 0.8462, 0.0706], ["S", 0.6533, 0.504, 0.0072], ["S", 0.6518, 0.5008, 0.1302], ["W", 0.9896, 0.3386, 0.0671], ["S", 0.6527, 0.0027, 0.0059], ["S", 0.6525, 0.0035, 0.1329], ["O", 0.4183, 0.7412, 0.8973], ["O", 0.5335, 0.2578, 0.595], ["O", 0.0045, 0.6233, 0.89], ["N", 0.3826, 0.0415, 0.2839], ["La", 0.2242, 0.1253, 0.263], ["O", 0.1513, 0.1337, 0.3509], ["N", 0.7074, 0.1736, 0.6674], ["O", 0.1903, 0.7672, 0.352], ["O", 0.6416, 0.6549, 0.2352], ["La", 0.1854, 0.5622, 0.8558], ["La", 0.6591, 0.1157, 0.2824], ["O", 0.7756, 0.4182, 0.5207], ["La", 0.1064, 0.1038, 0.4998], ["La", 0.3721, 0.506, 0.7297], ["La", 0.0066, 0.3834, 0.2479], ["O", 0.2417, 0.7841, 0.8183], ["La", 0.2215, 0.5957, 0.6201], ["O", 0.9691, 0.4142, 0.4129], ["La", 0.3202, 0.2699, 0.8586], ["La", 0.3869, 0.5209, 0.4983], ["O", 0.6801, 0.9363, 0.8334], ["O", 0.0961, 0.0977, 0.594], ["La", 0.9732, 0.3797, 0.506], ["La", 0.2478, 0.8351, 0.5059], ["La", 0.5265, 0.2603, 0.5003], ["La", 0.6326, 0.4319, 0.2549], ["La", 0.5988, 0.6772, 0.8472], ["O", 0.4123, 0.565, 0.3743], ["La", 0.5159, 0.2379, 0.7286], ["La", 0.8293, 0.8954, 0.2706], ["O", 0.5154, 0.2402, 0.4038], ["O", 0.5297, 0.4522, 0.6819], ["N", 0.7995, 0.3718, 0.2822], ["O", 0.3317, 0.2844, 0.5248], ["O", 0.24, 0.0028, 0.4417], ["O", 0.3922, 0.5349, 0.5907], ["O", 0.6495, 0.5193, 0.3361], ["La", 0.2739, 0.8343, 0.726], ["La", 0.1018, 0.1011, 0.734], ["La", 0.9008, 0.1489, 0.8487], ["La", 0.9546, 0.3634, 0.725], ["N", 0.9044, 0.1367, 0.5089], ["O", 0.4938, 0.0161, 0.7672], ["O", 0.6101, 0.7018, 0.7552], ["O", 0.0674, 0.0721, 0.8285], ["La", 0.4682, 0.972, 0.8578], ["O", 0.9699, 0.3854, 0.8188], ["O", 0.3091, 0.0511, 0.8693], ["O", 0.9742, 0.3953, 0.6065], ["La", 0.6673, 0.9511, 0.7365], ["N", 0.0348, 0.8848, 0.2775], ["O", 0.1357, 0.3266, 0.8968], ["La", 0.2088, 0.5839, 0.3962], ["La", 0.8897, 0.1251, 0.6126], ["O", 0.3294, 0.268, 0.7673], ["O", 0.8339, 0.9122, 0.6687], ["N", 0.6984, 0.1336, 0.37], ["N", 0.7694, 0.4337, 0.7429], ["O", 0.1384, 0.411, 0.3207], ["N", 0.2323, 0.61, 0.2356], ["La", 0.3622, 0.3225, 0.3836], ["La", 0.6582, 0.9621, 0.4883], ["La", 0.0758, 0.8591, 0.8397], ["La", 0.1986, 0.8086, 0.2613], ["La", 0.7599, 0.3962, 0.3812], ["O", 0.6426, 0.7405, 0.5006], ["N", 0.4608, 0.7881, 0.6692], ["O", 0.5643, 0.4378, 0.8616], ["La", 0.048, 0.8745, 0.622], ["O", 0.1643, 0.3108, 0.6831], ["La", 0.7922, 0.6652, 0.7274], ["O", 0.8963, 0.1377, 0.2742], ["O", 0.1724, 0.5779, 0.7156], ["N", 0.5656, 0.8352, 0.2961], ["O", 0.3584, 0.5214, 0.8211], ["La", 0.0472, 0.8781, 0.3767], ["O", 0.1982, 0.5898, 0.5111], ["O", 0.8221, 0.6874, 0.8225], ["O", 0.4864, 0.0257, 0.5171], ["La", 0.9633, 0.1965, 0.373], ["La", 0.396, 0.5655, 0.2807], ["N", 0.3197, 0.0685, 0.6791], ["La", 0.8056, 0.6508, 0.512], ["O", 0.844, 0.9097, 0.3637], ["O", 0.8644, 0.6748, 0.4214], ["La", 0.7794, 0.4524, 0.8423], ["O", 0.5614, 0.4813, 0.4582], ["O", 0.8223, 0.6546, 0.6141], ["La", 0.4231, 0.0006, 0.3844], ["O", 0.0312, 0.8509, 0.5271], ["O", 0.3948, 0.3549, 0.2798], ["N", 0.2352, 0.821, 0.6047], ["O", 0.6657, 0.9503, 0.5802], ["O", 0.1887, 0.3412, 0.4413], ["O", 0.4069, 0.8085, 0.436], ["O", 0.9048, 0.1397, 0.7565], ["O", 0.0494, 0.8458, 0.7405], ["La", 0.758, 0.4032, 0.6227], ["La", 0.6156, 0.7383, 0.6196], ["La", 0.6579, 0.6853, 0.3963], ["La", 0.4967, 0.0139, 0.6163], ["O", 0.6967, 0.2022, 0.8809], ["La", 0.3361, 0.2886, 0.6197], ["H", 0.4918, 0.8331, 0.27], ["H", 0.2886, 0.6657, 0.2026], ["H", 0.6305, 0.6676, 0.1976], ["H", 0.5376, 0.8535, 0.333], ["H", 0.6904, 0.2176, 0.9187], ["H", 0.1248, 0.3114, 0.9349], ["H", 0.4383, 0.7458, 0.9351], ["H", 0.9904, 0.6321, 0.9277]]}, "definitions": "The barrier for holes is the channel's valence edge less the insulator's, and that for electrons is the insulator's conduction edge less the channel's. By our own rule, the glass's valence edge passes over one filled level for every 20 anions, which in oxides usually puts it 0.2 to 0.7 eV under the highest, and with nitrogen can put it further. Its conduction edge passes over up to as many empty levels that are spread over fewer than ten atoms.", "notes_on_the_results": {"why_null": "Most of this design's stacks have no gap, so charge can cross their interfaces and pin the line-up. The mean barriers are left null, as are those of each stack with no gap."}, "run_times": ["r²SCAN and HSE06 on the channel in our DFT code, 2 runs (3 to 12 atoms): 22 to 28 s each on 16 vCPUs (AMD EPYC, Intel Xeon).", "melt, quench and vibrations of the glass with PET-MAD, 6 runs (92 atoms): 1,346 to 2,414 s each on 4 vCPUs (AMD EPYC).", "r²SCAN relaxation of the glass in our DFT code, 6 runs (92 atoms): 142 to 926 s each on 16 vCPUs (AMD EPYC, Intel Xeon).", "levels of the glass in our DFT code, once with HSE06 and twice with dielectric-dependent PBE0, 6 runs (92 atoms): 283 to 610 s each on 16 vCPUs (AMD EPYC, Intel Xeon).", "melt and quench of the film with PET-MAD, 16 runs (111 atoms): 1,214 to 1,826 s each on 4 vCPUs (AMD EPYC).", "relaxation of the sheet on the film with PET-MAD and D3, 16 runs (147 atoms): 269 to 504 s each on 4 vCPUs (AMD EPYC).", "r²SCAN+rVV10 relaxation of the stack in our DFT code, 16 runs (147 atoms): 82 to 388 s each on 16 vCPUs (AMD EPYC, Intel Xeon)."]}